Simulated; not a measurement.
{"property": "capture of carriers at a defect's level", "host": "β-Ga₂O₃", "formula": "Ga2O3", "space_group": "C2/m", "defect": "Li on a site of Ga next to N on a site of O", "symbol": "Li_Ga–N_O", "level": "(-1/-2)", "lies_on": "site 2 of Ga's 2 kinds (6 O at a mean 2.00 Å in the crystal) and site 3 of O's 3 kinds (3 Ga at a mean 1.87 Å in the crystal)", "series": ["Capture at the levels of Li_Ga–N_O in β-Ga₂O₃", "Capture at the (-1/-2) level of Li_Ga in β-Ga₂O₃, alone and with a neighbouring defect", "Capture at the (-1/-2) level of N_O in β-Ga₂O₃, alone and with a neighbouring defect"], "method": "Every value is calculated by DFT, and not measured, in our plane-wave PAW DFT code. Each is under its method's name: the screened hybrid HSE06; DD-r²SCAN, which is r²SCAN with a share of 1/ε∞ = 0.265 of unscreened exact exchange; the middle-range hybrid HISS; or plain r²SCAN, whose gap is too narrow. The cell has 170 sites, on r²SCAN's lattice, with one mean-value k-point and smooth cutoffs centred on 510 eV (HSE06 and HISS) and 540 eV (DD-r²SCAN and r²SCAN). Each charge's start came from a search of many sites, shapes and spins in r²SCAN and HSE06, on an earlier build. HSE06 relaxed those starts. To find two states that a downhill path joins, one charge's structure is then given the other charge and relaxed. Each method relaxed both states at those spins, and followed each along the line through the minima, with closed shells kept unpolarised. Lower electronic states were searched for at both minima's structures, and not at the other points. The points take a looser SCF tolerance than the default, which moved a test's energy by under 0.2 meV. Where the carrier leaves its orbital on the defect, the difference of the two curves is extended as a straight line. Levels have Kumagai and Oba's correction (Phys. Rev. B 89, 195205), and count from that method's own band edges. The ions beyond the cell are added, as a second vibration that a point charge displaces, to the relaxation energies, Huang–Rhys factors, light, barriers and cross-sections. Cross-sections follow Alkauskas, Yan and Van de Walle (Phys. Rev. B 90, 075202), on each method's anharmonic curves. All take HSE06's electron–phonon coupling with the bands within 26 meV of the edge, uncorrected for the cell's charge, and a point charge's Sommerfeld factor at HSE06's harmonic mean mass. That analysis is by our own code. There is no spin–orbit coupling, dispersion term, vibrational entropy or narrowing of the gap by vibrations.", "lab_check": {"result": "This kind missed most of the marks that were set before it was compared with measurements. Only its levels passed. The figures are HSE06's, mostly for Si, Ge and GaN, and no gate oxide or silicon nitride was checked.", "levels": "Passed in HSE06 and DD-r²SCAN, and missed in the other two. 55 of 57 were found, and missed by 0.13 eV on average (10% of the gap), and by up to 0.67. DD-r²SCAN's missed by 0.13, HISS's by 0.18 and r²SCAN's by 0.28. Differences within a host missed by 0.14 eV, which is 90% of their mean size, though those over 0.2 eV had the right sign in 93% of pairs. The only three in oxides (Ga₂O₃ and ZnO) were all about 0.4 eV too shallow (34 to 71% of their depth). HSE06's gaps of GaN and AlN are 8% too narrow, and the other hybrids' 5 to 16% too wide. Oxides' gaps may be further off.", "relaxation_energies": "Missed. 20 were too large by 0.17 eV on average (53% of the measured mean), as an offset and not a factor, and the other hybrids' were larger still. In GaN about 0.07 eV of that comes from how the measured ones are defined. Changes within a host were good to 28%, and those over 0.1 eV had the right sign in 96% of pairs. Ten phonon energies were 37% too low, largely as they leave out the ions beyond the cell.", "light": "Missed. All 16 energies were too low, by 0.45 eV on average (17%; DD-r²SCAN's missed by 12% and HISS's by 11%) and by up to 1.3 in ZnO, though changes over 0.2 eV within a host all had the right sign. Ten widths in GaN were within 11% on average, but their order was unreliable.", "cross_sections": "Missed badly. 30 of 44 got a value. The 16 that release under three times their relaxation energy were off by a median factor of 10, and by up to 10⁵. The other 14 were off by a median factor of about 6,000, and by up to 10¹⁰ or more, nearly all too low, as were all 7 at attractive centres.", "barriers": "Missed. The cross-sections' own had a value for only 11, which missed by 0.02 eV on average, or as much as their size. Of the 16 classical barriers on the curves, 8 were under 0.1 eV, and the rest were 0.12 to 2.3 eV. So a high barrier or a small cross-section here doesn't show that the real capture is slow."}, "known_error": "A random sample, of 69 levels of 25 defects, was repeated in HSE06 in a cell about twice as large, at one k-point. In gaps over 2 eV the levels moved by 0.3% of the gap on average, the relaxation energies by 1.5% of their mean and the barriers by 5% of theirs. In narrower gaps those were 1.3%, 7% and 27%, the last mostly in a few cases. Cross-sections typically moved under twofold, but at worst by over 10⁵ (in Ge). By the later, fuller set of those repeats, about one in nine distances between the minima, and one in seven Huang–Rhys factors, moved by 10% or more. Searching 26 crossings in all coordinates changed their barriers by about 20% of their mean, and lowered 5 by over 0.1 eV. In a small cell, VASP's HSE06 repeated 172 sums of the two relaxation energies to 0.3% of their mean in the wider gaps, and to 0.5% in the narrower. In one more it ended in another electronic state, and was 55% higher. A barrier that rests on an extended curve is rough. Searching 61 defects again, with three times the random moves, found a lower state at 7 of their 183 stable charges (4%).", "definitions": "Q is the mass-weighted distance along the straight line from the higher charge's minimum (x = 0) to the lower's (x = 1). A charge's relaxation energy is its energy at the other's structure above its own minimum. Its phonon energy is from the cell's curvature along Q about that minimum, and its Huang–Rhys factor counts the phonons in its relaxation. A barrier on the curves is the least classical energy at which the two states meet, with the carrier at its band's edge. Tunnelling or a crossing off the line can make a real activation energy far lower, and a repulsive centre's field adds to it. Marcus's is (released − λ)²/4λ, for the mean relaxation energy λ, where the two are within twofold. A capture is inverted if it releases more than the final charge's relaxation energy. Light's energies are vertical ones, between the level and that band's edge. They're given where they lie in the gap and both charges keep the carrier on the defect, and don't show that it glows. A width is at half height, for a Gaussian. It takes one vibration along the line for all those in the cell, and so is narrower than they would give wherever soft and stiff ones both take part. A cross-section is for direct capture by many phonons alone, into one final structure, and is the coefficient over √(3kT/m), with the density-of-states mass. It leaves out capture through excited or hydrogen-like states, other vibrations, Auger capture and light, so a real one can be far larger. The carrier is taken to be in its band, though many oxides trap holes by themselves. A host's atom between the sites, with an empty site beside it, has sometimes just swung aside by about 1 Å, with its bonds whole. A small v is a vacancy.", "notes_with_values_in_HSE06_unless_they_name_another_method": ["In this host HSE06 traps a hole with no defect, about 0.24 eV from its band's edge. So a defect binds one only by as much as its level is deeper than that.", "Some of these results are doubtful; see the notes after them."], "band_gap_eV": {"HSE06": 4.21, "DD-r²SCAN": 5.54, "HISS": 5.39, "r²SCAN": 3.02}, "level_above_valence_band_eV": {"HSE06": 2.49, "DD-r²SCAN": 2.9, "HISS": 2.98, "r²SCAN": 1.44}, "distance_between_the_minima_u½Å": {"HSE06": 4.34, "DD-r²SCAN": 4.32, "HISS": 4.43, "r²SCAN": 4.15}, "longest_move_of_an_atom_Å": {"HSE06": 0.63, "DD-r²SCAN": 0.62, "HISS": 0.63, "r²SCAN": 0.6}, "part_of_each_relaxation_energy_from_ions_beyond_the_cell_eV": 0.3, "states": [{"charge": -1, "net_spin_μB": 0, "structure_in_HSE06": "One N lies 0.62 Å from a 3-fold site of O, with 1 O at 1.54 Å, 2 Ga at 1.91 Å and 1 Li at 2.15 Å. One Li lies on a 6-fold site of Ga, with 5 O at 2.00 to 2.27 Å and 1 N at 2.15 Å. Those two atoms are 2.15 Å apart.", "relaxation_energy_eV": {"HSE06": 1.99, "DD-r²SCAN": 2.05, "HISS": 2.28, "r²SCAN": 1.35}, "phonon_energy_meV": {"HSE06": 77, "DD-r²SCAN": 75, "HISS": 82, "r²SCAN": 66}, "Huang_Rhys_factor": {"HSE06": 26.0, "DD-r²SCAN": 27.0, "HISS": 28.0, "r²SCAN": 20.0}}, {"charge": -2, "net_spin_μB": 1, "structure_in_HSE06": "One N lies on a 3-fold site of O, with 2 Ga at 1.85 Å and 1 Li at 2.01 Å. One Li lies on a 6-fold site of Ga, with 1 N at 2.01 Å and 5 O at 2.03 to 2.32 Å. Those two atoms are 2.01 Å apart.", "relaxation_is_a_rough_one_from_an_extended_curve_in": "HSE06, DD-r²SCAN, HISS and r²SCAN", "relaxation_energy_eV": {"HSE06": 3.82, "DD-r²SCAN": 4.35, "HISS": 4.65, "r²SCAN": 3.18}, "phonon_energy_meV": {"HSE06": 32, "DD-r²SCAN": 34, "HISS": 34, "r²SCAN": 32}, "Huang_Rhys_factor": {"HSE06": 110.0, "DD-r²SCAN": 120.0, "HISS": 130.0, "r²SCAN": 94.0}}], "electron_capture": {"reaction": "Li_Ga–N_O(-1) + e⁻ → Li_Ga–N_O(-2)", "centre": "repulsive", "energy_released_eV": {"HSE06": 1.72, "DD-r²SCAN": 2.65, "HISS": 2.41, "r²SCAN": 1.58}, "barrier_rests_on_an_extended_curve_in": "r²SCAN", "barrier_on_the_curves_eV": {"r²SCAN": "0.1 to 0.3, by where the extension begins"}, "Marcus's_barrier_eV": {"HSE06": 0.12}, "absorbed_light_that_frees_the_carrier_eV": {"HSE06": 3.71, "DD-r²SCAN": 4.69, "HISS": 4.69, "r²SCAN": 2.93}, "direct_multiphonon_cross_section_at_300_K_cm²": {"HSE06": 7e-23, "DD-r²SCAN": 4.8e-20, "HISS": 6.4e-22}, "its_range_among_the_hybrids_in_decades": 2.8, "in_HSE06": {"coupling_eV_per_u½Å": 0.0096, "coupling_taken_at": "Li_Ga–N_O(-2)", "Sommerfeld_factor_at_300_K": 0.029, "coefficient_at_300_K_cm³_per_s": 1.6e-15, "cross_section_cm²": {"150 K": "under 1e-24", "450 K": 3.3e-21}, "its_activation_energy_near_300_K_eV": 0.26}}, "hole_capture": {"reaction": "Li_Ga–N_O(-2) + h⁺ → Li_Ga–N_O(-1)", "centre": "attractive", "energy_released_eV": {"HSE06": 2.49, "DD-r²SCAN": 2.9, "HISS": 2.98, "r²SCAN": 1.44}, "barrier_on_the_curves_eV": {"HSE06": "not found, as the level stops moving", "DD-r²SCAN": "not found, as the level stops moving", "HISS": "not found, as the level stops moving", "r²SCAN": 0.01}, "Marcus's_barrier_eV": {"HSE06": 0.01}, "emitted_light_eV": {"HSE06": 0.5, "DD-r²SCAN": 0.85, "HISS": 0.7, "r²SCAN": 0.09}, "no_cross_section": "The curves give none."}, "agreement_between_methods": {"the_level_lies": {"in the gap's upper half": "HSE06, DD-r²SCAN and HISS", "in the gap's lower half": "r²SCAN"}, "the_electron's_capture_is": {"not inverted": "HSE06, DD-r²SCAN, HISS and r²SCAN"}, "the_hole's_capture_is": {"inverted": "HSE06, DD-r²SCAN, HISS and r²SCAN"}, "range_of_λ_among_the_hybrids_as_percent_of_its_mean": 18}, "atoms_in_HSE06": {"orbital_that_takes_the_carrier": "By Löwdin's projections at x = 0.5 and one k-point, which can make like atoms differ, it has 65% on N1 (mostly p) and 20% on O1 (mostly p), and 1% on the half of the atoms that is furthest from the defect.", "bonds_and_near_distances_that_change_most_Å_from_-1_to_-2": ["O1–N1 1.540 → 2.752", "Ga5–O1 2.183 → 1.943", "Ga4–O1 2.022 → 1.851", "Ga3–O1 2.019 → 1.852", "N1–Li1 2.153 → 2.011", "Ga5–O8 1.935 → 2.008"], "columns": "atom | place at x = 0, in Å from the defect's middle | move to x = 1, in Å | moments at x = 0 and 1, in μB | Bader charges likewise", "nearest_atoms": ["N1 | -1.06 0.00 0.16 | 0.14 0.00 -0.61 | 0.00 0.79 | -0.90 -1.18", "Li1 | 1.06 0.00 -0.16 | 0.00 0.01 -0.05 | 0.00 0.01 | 0.90 0.90", "O1 | -1.41 0.00 1.66 | -0.13 0.00 0.57 | 0.00 0.04 | -0.98 -1.33", "Ga1 | -1.93 1.51 -0.64 | -0.02 0.01 -0.10 | 0.00 0.04 | 1.89 1.88", "Ga2 | -1.94 -1.50 -0.65 | -0.02 0.00 -0.10 | 0.00 0.04 | 1.89 1.88", "O2 | 1.37 -1.60 -1.32 | 0.09 -0.04 -0.01 | 0.00 0.01 | -1.36 -1.36", "O3 | 1.37 1.60 -1.32 | 0.08 0.04 -0.02 | 0.00 0.01 | -1.36 -1.36", "O4 | 2.93 0.00 0.66 | -0.02 0.00 0.01 | 0.00 0.00 | -1.36 -1.36", "O5 | 0.85 -1.70 1.33 | -0.05 0.01 0.02 | 0.00 0.00 | -1.34 -1.35", "O6 | 0.85 1.70 1.33 | -0.04 -0.01 0.01 | 0.00 0.00 | -1.34 -1.35", "Ga3 | -0.49 -1.59 2.50 | -0.06 0.05 0.05 | 0.00 0.00 | 1.96 1.97", "Ga4 | -0.49 1.59 2.51 | -0.06 -0.06 0.04 | 0.00 0.00 | 1.96 1.97", "Ga5 | -3.58 0.00 1.89 | 0.12 0.00 0.06 | 0.00 0.00 | 2.02 2.04", "O7 | -2.36 1.50 -2.44 | -0.09 0.04 -0.09 | 0.00 0.01 | -1.34 -1.35", "O8 | -5.41 0.01 1.29 | 0.06 0.00 0.00 | 0.00 0.00 | -1.36 -1.35"]}, "curves_in_HSE06": {"columns": "x | Q in u½Å | the cell's energy in eV above its own minimum, of Li_Ga–N_O(-1) | of Li_Ga–N_O(-2). Brackets mark a point that the curve leaves out, as one charge's electrons are changing their state there or before it, and a dash one that wasn't obtained.", "points": ["-0.32 | -1.40 | 2.684 | (5.369)", "-0.26 | -1.13 | 1.458 | (4.143)", "-0.19 | -0.82 | 0.619 | (3.302)", "-0.15 | -0.66 | 0.365 | (3.047)", "0.00 | 0.00 | 0.000 | (2.667)", "0.17 | 0.72 | 0.205 | 2.386", "0.33 | 1.45 | 0.581 | 1.391", "0.50 | 2.17 | 0.949 | 0.707", "0.67 | 2.89 | 1.250 | 0.290", "0.83 | 3.62 | 1.487 | 0.068", "1.00 | 4.34 | 1.694 | 0.000", "1.24 | 5.36 | 2.004 | 0.124", "1.52 | 6.61 | 2.506 | 0.587", "1.81 | 7.87 | 3.213 | 1.407", "2.11 | 9.14 | (4.139) | 2.629"]}, "repeats": {"HSE06_in_80_sites_at_one_k_point": {"note": "A relaxation energy is a rough one, from an extended curve.", "level_above_valence_band_eV": 2.53, "distance_u½Å": 4.17, "relaxation_energies_eV": [1.99, 4.03], "barriers_eV": {"electron": 0.39, "hole": "not found, as the level stops moving"}}}, "host_crystal": {"primitive_cell_Å": ["0.0000 3.0398 0.0000", "-1.3888 0.0000 5.6410", "6.1283 -1.5199 0.0022"], "supercell_matrix": [[-2, -2, -1], [-4, 1, 0], [1, -1, -2]], "nearest_image_Å": 12.6, "means_over_directions_in_r²SCAN": {"optical_permittivity": 3.78, "static_permittivity": 11.0, "mean_longitudinal_optical_phonon_meV": 80}, "masses_of_one_band_and_valley_in_HSE06": {"electron": {"density_of_states": 0.27, "harmonic_mean": 0.27}, "hole": {"density_of_states": 3.7, "harmonic_mean": 3.6}}}, "notes_on_the_results": {"notes_with_values_in_HSE06_unless_they_name_another_method": ["Li_Ga–N_O(-1) is never the lowest charge (a negative U), by at least 0.10 eV: 0 and -2 are equal at 2.59 eV from the valence band's edge, though their lowest states and its own aren't all on one kind of site.", "At the other charge's structure Li_Ga–N_O(-1) has a lower electronic state than the one whose values are given: by 0.52 eV in HSE06 (net spin 2 μB), 0.79 eV in DD-r²SCAN (net spin 2 μB), 0.75 eV in HISS (net spin 2 μB) and 0.44 eV in r²SCAN (net spin 2 μB).", "In the search for starts this pair at -2 lay above its separated parts at every Fermi level, so there it isn't bound, and would last only while they can't move.", "In HSE06, DD-r²SCAN and HISS the level stops moving along the line before it reaches the valence band. An excited state, which an extended curve may follow, or other motions could still take it there, so this doesn't show that holes are captured slowly.", "In HSE06, DD-r²SCAN, HISS and r²SCAN an atom moves by over 0.6 Å, so one straight vibration describes the change only roughly."]}, "run_times": ["HSE06 relaxation and search for lower electronic states in our DFT code, 3 runs (170 atoms): 21 to 39 s each on one H100.", "HSE06 in our DFT code: both charges' relaxations, the points of both curves, and the searches for lower electronic states, 2 runs (80 to 170 atoms): 200 to 361 s each on one H100.", "HSE06 relaxation of the perfect supercell, and band edges in the primitive cell, in our DFT code, 2 runs (80 to 170 atoms): 13 to 19 s each on one H200.", "HSE06 electron–phonon couplings with the band edges in our DFT code (170 atoms): 115 s on one H100.", "DD-r²SCAN in our DFT code: both charges' relaxations, the points of both curves, and the searches for lower electronic states (170 atoms): 381 s on one H100.", "DD-r²SCAN relaxation of the perfect supercell, and band edges in the primitive cell, in our DFT code (170 atoms): 17 s on one H200.", "HISS in our DFT code: both charges' relaxations, the points of both curves, and the searches for lower electronic states (170 atoms): 415 s on one H100.", "HISS relaxation of the perfect supercell, and band edges in the primitive cell, in our DFT code (170 atoms): 51 s on one H200.", "r²SCAN in our DFT code: both charges' relaxations, the points of both curves, and the searches for lower electronic states (170 atoms): 1,067 s on 32 vCPUs (Intel Xeon 6975P-C).", "r²SCAN relaxation of the perfect supercell, and band edges in the primitive cell, in our DFT code (170 atoms): 20 s on 32 vCPUs (AMD EPYC)."]}